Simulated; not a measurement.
{"reaction": "Mo(EtCp)2H2 + H2 → Mo(EtCp)H3 + EtCpH", "what": "Exchange of EtCp in bis(ethylcyclopentadienyl)dihydridomolybdenum with H2, in the gas", "ligands": {"EtCp": "ethylcyclopentadienyl"}, "about": "Each species is calculated as one uncharged molecule in vacuum, in its lowest form found, whatever its form in a real solid, liquid or vapour. Molecules are chosen to fill series, and some have never been made.", "series": ["Exchange of X in MoH2X2 with H2, in the gas"], "method": {"program": "The DFT code, in Gaussian basis sets, with all electrons and scalar relativity (X2C).", "structures": "Shapes, conformers and spins were searched with the learned potential OrbMol-v2. The lowest few of each spin were then relaxed in PBE0-D3(BJ), which also gave the harmonic vibrations. That used x2c-TZVPPall on C and H, and the energies' basis on other atoms.", "energies": "Single points on those structures, each with a search for lower electronic states, in x2c-TZVPPall (quadruple zeta from K on) with added diffuse functions, and with no counterpoise correction. Open shells are unrestricted, and so is a singlet where that lowers it. Each species has the spin that is lowest in ωB97M-V, which is the main method. ωB97M(2) is a double hybrid. Its second-order term can fail badly for a partly filled d shell, above all in the first row.", "CCSD(T)": "On restricted Hartree–Fock orbitals, in x2c-TZVPPall, plus MP2's change on going to x2c-QZVPPall with added diffuse functions. Hf to Hg instead have cc-pwCVTZ-PP and cc-pwCVQZ-PP, with core potentials. The valence is correlated, with any shells just under it, and the rest is frozen. It isn't extrapolated to a complete basis.", "thermal_terms": "An ideal gas at 1 bar, of rigid rotors with PBE0-D3(BJ)'s unscaled harmonic vibrations. The entropy of modes under about 100 cm⁻¹ is damped by Grimme's formula. Only one conformer counts, so entropies and free energies of floppy molecules are rough. All the methods share these terms, and the spin–orbit shift.", "charges_and_bond_orders": "Intrinsic charges and spin populations come from the DFT code's own form of intrinsic atomic orbitals, and bond orders are Wiberg–Mayer indices in similar orbitals.", "spin_orbit_coupling": "Its shift is that of self-consistent two-component PBE0, in a triple-zeta basis with spin–orbit core potentials on heavy atoms. A light degenerate radical has its first-order lowering instead, and a free F, Cl or Br atom has its hydride's shift plus that lowering (an atom's from the DFT code's built-in PBE atom)."}, "check_against_measurements": "This reaction counts as unchecked, as the check had too few cases like it. On 30 measured exchange enthalpies (nearly all the mean, per ligand, of replacing all of a centre's halides, methyls or hydrides with HF or water), ωB97M-V is off by a mean of 5 kJ/mol (11%), and passes the marks that were set beforehand.", "check_of_the_search": "Of 139 random reactions that were searched again, with 2.5 times the effort and other random starts, 0 of 263 species and 2 of 32 saddles came out over 4 kJ/mol lower. The largest fall in a barrier was 41 kJ/mol (13%). The reaction enthalpies moved by a mean of 0.1 kJ/mol (0.04%). That leaves out 1 whose repeat hadn't ended.", "doubts": ["Some of these results are doubtful; see the notes after them."], "products_less_reactants": {"enthalpy_at_298_K_kJ_per_mol": {"ωB97M-V": 321.0, "PBE0-D3(BJ)": 317.0, "r²SCAN-D4": 313.8, "ωB97M(2)": 370.7, "CCSD(T)": 353.2}, "agreement": "The 5 values agree on its sign. They span 57 kJ/mol, or 18% of ωB97M-V's.", "its_parts_kJ_per_mol": {"ωB97M-V electronic energy": 320.8, "spin–orbit shift": -0.3, "PBE0-D3(BJ) zero-point energy": 2.7, "heating to 298 K": -2.2}, "PBE0-D3(BJ)_entropy_at_298_K_J_per_mol_K": 124, "ωB97M-V_Gibbs_energy_at_1_bar_kJ_per_mol": {"298 K": 284, "500 K": 258, "700 K": 234}, "D3(BJ)_dispersion's_part_of_PBE0's_value_kJ_per_mol": 25.0}, "barrier": {"path": "One step, in the reactant's spin, in which one molecule of the co-reactant binds to the centre, and passes a hydrogen to the leaving ligand's donor atom. No other mechanism was searched, and one may be faster. Oxidative addition followed by reductive elimination, a common path on a centre with d electrons to spare, wasn't searched. No saddle in the product's spin was searched, nor the crossing to it, so the real rate may be higher or lower by powers of ten.", "search": "It's the lowest found in 40 tries with the learned potential OrbMol-v2, refined in PBE0-D3(BJ). Only the potential's own saddle, which lies close by, was followed downhill to both sides.", "check_against_measurements": "This kind of step is unchecked, as the check had no such case. A check on 9 measured activation energies (of β-hydride elimination from alkyls of B, Al and Ga, and of the decay of SiH4, Si2H6 and GeH4) missed its marks, as only 5 gave a saddle in PBE0. With ωB97M-V added for such saddles, 9 of the same cases give one, and ωB97M-V is off by a mean of 10 kJ/mol (6.3%), and most on Si2H6, whose saddle lies under its products. Its changes between like molecules are 83% off, and too few are clear for a verdict.", "notes": ["The saddle is a singlet, and leads to products of that spin or to their complex. Reaching the triplet product needs a change of spin, and a saddle in that spin may lie lower.", "In enthalpy the saddle lies below the separate products, so parting those takes more than this barrier."], "from_the_separate_reactants_to_the_saddle_without_tunnelling": {"enthalpy_at_298_K_kJ_per_mol": {"ωB97M-V": 294.8, "PBE0-D3(BJ)": 269.0, "r²SCAN-D4": 260.3, "ωB97M(2)": 296.9, "CCSD(T)": 293.5}, "agreement": "The 5 values agree on its sign. They span 37 kJ/mol, or 12% of ωB97M-V's.", "its_parts_kJ_per_mol": {"ωB97M-V electronic energy": 298.8, "spin–orbit shift": -0.1, "PBE0-D3(BJ) zero-point energy": 2.5, "heating to 298 K": -6.3}, "PBE0-D3(BJ)_entropy_at_298_K_J_per_mol_K": -108, "ωB97M-V_Gibbs_energy_at_1_bar_kJ_per_mol": {"298 K": 327, "500 K": 350, "700 K": 375}, "D3(BJ)_dispersion's_part_of_PBE0's_value_kJ_per_mol": -4.9}, "saddle_in_PBE0-D3(BJ)": {"imaginary_wavenumber_cm⁻¹": 1746, "breaking": [{"bond": "H–H", "length_Å": 1.134, "order": 0.29}, {"bond": "Mo–C", "length_Å": 3.038, "order": 0.09}], "forming": [{"bond": "C–H", "length_Å": 1.332, "order": 0.43}, {"bond": "Mo–H", "length_Å": 1.793, "order": 0.45}], "moving_hydrogen's_intrinsic_charge_e": 0.23, "centre's_intrinsic_charge_e": 0.67, "atoms_Å": "Mo 0.000 0.000 0.000; C 1.923 1.177 -0.488; C 0.994 1.523 -1.513; C 0.583 2.913 -1.875; C -0.768 3.017 -2.556; C 0.658 0.330 -2.193; C 1.393 -0.742 -1.599; C 2.190 -0.210 -0.553; H 2.364 1.872 0.209; H 1.357 3.325 -2.534; H 0.594 3.525 -0.970; H -1.009 4.056 -2.782; H -0.788 2.464 -3.497; H -1.550 2.614 -1.910; H -0.017 0.248 -3.029; H 1.360 -1.776 -1.902; H 2.856 -0.762 0.089; C -1.753 -2.354 0.782; C -2.408 -1.336 1.487; C -2.882 -1.410 2.892; C -2.139 -0.456 3.826; C -2.349 -0.154 0.700; C -2.025 -0.501 -0.666; C -1.424 -1.780 -0.566; H -1.828 -3.413 0.996; H -3.950 -1.168 2.908; H -2.789 -2.437 3.251; H -2.525 -0.540 4.844; H -1.072 -0.678 3.839; H -2.250 0.578 3.501; H -2.789 0.785 1.002; H -2.345 0.022 -1.556; H -1.139 -2.398 -1.405; H -0.682 1.513 -0.051; H 0.390 0.861 1.396; H 0.172 -1.041 1.450; H -0.627 -1.823 1.256"}}, "rates": {"method": "Transition-state theory for this one path, with no tunnelling or recrossing, for a free precursor molecule in 100 Pa of the co-reactant. It's capped where the step or its reverse would outrun the collisions of hard spheres 5 Å across. Oxidative addition followed by reductive elimination, a common path on a centre with d electrons to spare, wasn't searched. No saddle in the product's spin was searched, nor the crossing to it, so the real rate may be higher or lower by powers of ten. It's the forward rate alone, in the high-pressure limit, so a small molecule at a reactor's pressure can be far slower, and a surface far faster. The rates aren't checked against measurements, and an error of 10 kJ/mol changes one 8-fold at 300 °C. The methods share their entropies, whose error can be tenfold too, and isn't in the spread.", "200 °C": {"log10_of_the_rate_per_s": {"ωB97M-V": -28.3, "PBE0-D3(BJ)": -25.5, "r²SCAN-D4": -24.5, "ωB97M(2)": -28.6, "CCSD(T)": -28.2}, "spread_across_methods_in_powers_of_ten": 4.0, "in_ωB97M-V": {"set_by": "the saddle", "ΔH_kJ_per_mol": 293, "log10_of_the_prefactor_of_exp(−ΔH/RT)_per_s": 4.0}}, "300 °C": {"log10_of_the_rate_per_s": {"ωB97M-V": -22.7, "PBE0-D3(BJ)": -20.3, "r²SCAN-D4": -19.5, "ωB97M(2)": -22.8, "CCSD(T)": -22.5}, "spread_across_methods_in_powers_of_ten": 3.3, "in_ωB97M-V": {"set_by": "the saddle", "ΔH_kJ_per_mol": 292, "log10_of_the_prefactor_of_exp(−ΔH/RT)_per_s": 4.0}}, "400 °C": {"log10_of_the_rate_per_s": {"ωB97M-V": -18.7, "PBE0-D3(BJ)": -16.7, "r²SCAN-D4": -16.0, "ωB97M(2)": -18.8, "CCSD(T)": -18.6}, "spread_across_methods_in_powers_of_ten": 2.8, "in_ωB97M-V": {"set_by": "the saddle", "ΔH_kJ_per_mol": 292, "log10_of_the_prefactor_of_exp(−ΔH/RT)_per_s": 4.0}}}, "species": [{"species": "Mo(EtCp)2H2", "name": "bis(ethylcyclopentadienyl)dihydridomolybdenum", "formula": "C14H20Mo", "spin": "singlet", "spins_tried": ["singlet", "triplet"], "starts_relaxed": {"by the learned potential": 46, "by DFT, until clearly higher": 4}, "in_PBE0-D3(BJ)": {"bonds_to_the_centre": [{"ligand": "EtCp", "count": 2, "binds": "by 5 of its 5 possible donor atoms", "distances_Å": {"Mo–C": [2.226, 2.262, 2.265, 2.316, 2.336]}, "sum_of_those_bonds'_orders": 1.71, "ligand's_intrinsic_charge_e": -0.2}, {"ligand": "H", "count": 2, "distances_Å": {"Mo–H": 1.672}, "bond_order": 0.75, "relaxed_force_constant_N_per_m": 217, "ligand's_intrinsic_charge_e": -0.13}], "angles_degrees": {"EtCp–Mo–EtCp": [154], "EtCp–Mo–H": [100], "H–Mo–H": [76]}, "centre's_charge_e": {"intrinsic": 0.65, "Bader": 1.29}, "dipole_moment_D": 0.93, "highest_filled_level_eV": -4.85, "orbital_gap_eV": 4.59, "zero_point_energy_kJ_per_mol": 783.4, "entropy_at_298_K_J_per_mol_K": 498, "strongest_harmonic_infrared_bands_[cm⁻¹,km/mol]": [[1977, 51], [3029, 61], [3052, 50], [3125, 56], [3135, 46]], "atoms_Å": "Mo 0.000 0.000 0.000; C 1.928 1.177 -0.509; C 0.835 2.005 -0.860; C 0.575 3.399 -0.387; C 1.129 3.719 0.988; C 0.074 1.315 -1.843; C 0.723 0.071 -2.104; C 1.874 -0.021 -1.267; H 2.681 1.415 0.224; H -0.503 3.575 -0.407; H 1.013 4.083 -1.124; H 0.880 4.742 1.275; H 0.716 3.038 1.733; H 2.216 3.627 1.014; H -0.801 1.702 -2.338; H 0.411 -0.662 -2.831; H 2.597 -0.819 -1.243; C -0.705 -1.448 1.664; C -1.817 -0.641 1.324; C -2.637 0.199 2.250; C -1.892 0.721 3.464; C -2.096 -0.857 -0.053; C -1.161 -1.817 -0.544; C -0.287 -2.180 0.523; H -0.243 -1.494 2.636; H -3.056 1.032 1.681; H -3.488 -0.409 2.579; H -2.545 1.343 4.079; H -1.528 -0.094 4.093; H -1.032 1.318 3.156; H -2.912 -0.413 -0.600; H -1.135 -2.217 -1.545; H 0.509 -2.905 0.492; H -0.616 1.309 0.839; H 0.993 0.115 1.343"}}, {"species": "H2", "name": "hydrogen", "formula": "H2", "smiles": "[H][H]", "spin": "singlet"}, {"species": "Mo(EtCp)H3", "name": "(ethylcyclopentadienyl)trihydridomolybdenum", "formula": "C7H12Mo", "spin": "triplet", "⟨S²⟩_in_ωB97M-V": 2.013, "spins_tried": ["singlet", "triplet"], "electronic_energies_of_other_low_spins_over_this_one_kJ_per_mol": {"singlet": {"ωB97M-V": 5.6, "PBE0-D3(BJ)": 12.2, "r²SCAN-D4": 13.5, "ωB97M(2)": -7.1}}, "starts_relaxed": {"by the learned potential": 66, "by DFT, until clearly higher": 8}, "in_PBE0-D3(BJ)": {"bonds_to_the_centre": [{"ligand": "EtCp", "count": 1, "binds": "by 5 of its 5 possible donor atoms", "distances_Å": {"Mo–C": [2.28, 2.32, 2.323, 2.351, 2.352]}, "sum_of_those_bonds'_orders": 1.49, "ligand's_intrinsic_charge_e": -0.16}, {"ligand": "H", "count": 3, "distances_Å": {"Mo–H": 1.707}, "bond_order": 0.73, "relaxed_force_constant_N_per_m": 206, "ligand's_intrinsic_charge_e": -0.17}], "angles_degrees": {"EtCp–Mo–H": [114, 115, 167], "H–Mo–H": [63, 125]}, "centre's_charge_e": {"intrinsic": 0.76, "Bader": 1.27}, "centre's_intrinsic_spin_population": 2.05, "dipole_moment_D": 3.59, "highest_filled_level_eV": -6.13, "orbital_gap_eV": 4.14, "zero_point_energy_kJ_per_mol": 420.2, "entropy_at_298_K_J_per_mol_K": 413, "strongest_harmonic_infrared_bands_[cm⁻¹,km/mol]": [[748, 166], [824, 48], [1852, 199], [1890, 182], [3132, 43]], "atoms_Å": "Mo 0.000 0.000 0.000; C -2.081 -0.779 0.670; C -1.056 -1.512 1.339; C -0.800 -1.566 2.812; C -1.155 -0.291 3.559; C -0.360 -2.268 0.350; C -0.917 -1.967 -0.908; C -1.982 -1.047 -0.711; H -2.788 -0.115 1.136; H -1.374 -2.405 3.223; H 0.252 -1.812 2.971; H -2.219 -0.062 3.478; H -0.600 0.563 3.165; H -0.920 -0.391 4.619; H 0.467 -2.933 0.541; H -0.584 -2.356 -1.858; H -2.598 -0.616 -1.485; H 1.125 1.256 0.269; H -0.637 1.517 0.462; H 1.643 -0.452 0.121"}}, {"species": "EtCpH", "name": "1-ethylcyclopentadiene", "formula": "C7H10", "smiles": "CCC1=CC=CC1", "spin": "singlet"}], "notes_on_the_results": {"doubts": ["ωB97M-V's reaction energy is 32 kJ/mol below CCSD(T)'s 353 (both electronic), so the main value is unsure.", "The reaction energy by ωB97M(2) lies 50 kJ/mol outside the range of ωB97M-V, PBE0-D3(BJ) and r²SCAN-D4. Either side may be wrong, as where one determinant describes a species badly.", "The methods disagree on the spin of Mo(EtCp)H3: the singlet is lower in ωB97M(2). Every value is for the triplet."]}, "run_times": ["search over shapes, conformers and spins, with the learned potential OrbMol-v2, 4 runs (2 to 35 atoms): 10 to 418 s each on 4 vCPUs (AMD EPYC).", "PBE0-D3(BJ) relaxations and vibrations, in the DFT code (35 atoms): 636 s on 16 vCPUs (AMD EPYC).", "single points in four functionals, with PBE0's charges and bond orders, in the DFT code, 2 runs (35 to 37 atoms): 410 to 512 s each on 16 vCPUs (AMD EPYC).", "PBE0-D3(BJ) relaxations and vibrations, in the DFT code (2 atoms): 3 s on 4 vCPUs (AMD EPYC).", "single points in four functionals, with PBE0's charges and bond orders, in the DFT code (2 atoms): 10 s on 4 vCPUs (AMD EPYC).", "PBE0-D3(BJ) relaxations and vibrations, in the DFT code, 2 runs (17 to 20 atoms): 26 to 1,173 s each on 8 vCPUs (AMD EPYC).", "single points in four functionals, with PBE0's charges and bond orders, in the DFT code, 3 runs (17 to 20 atoms): 40 to 604 s each on 8 vCPUs (AMD EPYC).", "PBE0 single points without and with spin–orbit coupling, in the DFT code, 2 runs (35 to 37 atoms): 27 to 45 s each on 16 vCPUs (AMD EPYC).", "CCSD(T) in a triple-zeta basis, and MP2 in a quadruple-zeta one, in the DFT code, 3 runs (20 to 37 atoms): 71 to 199 s each on one H200.", "PBE0 single points without and with spin–orbit coupling, in the DFT code, 2 runs (2 to 17 atoms): 3 to 6 s each on 4 vCPUs (AMD EPYC).", "CCSD(T) in a triple-zeta basis, and MP2 in a quadruple-zeta one, in the DFT code (2 atoms): 3 s on 4 vCPUs (AMD EPYC).", "PBE0 single points without and with spin–orbit coupling, in the DFT code (20 atoms): 70 s on 8 vCPUs (AMD EPYC).", "CCSD(T) in a triple-zeta basis, and MP2 in a quadruple-zeta one, in the DFT code (17 atoms): 94 s on 16 vCPUs (AMD EPYC).", "search for the saddle point, with the learned potential OrbMol-v2 (37 atoms): 1,578 s on 4 vCPUs (AMD EPYC).", "PBE0-D3(BJ) saddle search and vibrations, in the DFT code (37 atoms): 565 s on 16 vCPUs (AMD EPYC)."]}